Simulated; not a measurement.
{"formula": "Pb5O4(SO4)", "space_group": "P2_1/c", "property": "electric field gradients and quadrupole couplings", "method": {"name": "r²SCAN", "program": "dft", "known_error": "In our tests on 74 crystals, 83 quadrupole couplings of various elements lay typically 10% from the measured ones, and within 25% four times in five, though small ones can be far off."}, "notes": ["The gradients are for atoms at rest. Vzz is the tensor's principal value of largest size. A coupling is the size of eQVzz/h, for the isotope's tabulated quadrupole moment Q (Stone, IAEA, INDC(NDS)-0833, 2021). A site's number counts its element's sites in the structure's order.", "Spin–orbit coupling is left out, which can move the gradients at and beside Pb. In our tests it moved some heavy elements' by next to nothing, and Bi's in Bi₂Se₃ by over half.", "The remaining notes are on the crystal's structure and ground state.", "The gap in r²SCAN is typically 20 to 30% too narrow, by our tests.", "With spin–orbit coupling a gap in r²SCAN is usually too narrow, so it needn't be nearer the real one than the gap without."], "caution": "Some of these results are doubtful; see the notes after them.", "values": {"sites": {"Pb1": {"Vzz_1e21_V_per_m2": -44.7, "asymmetry": 0.59}, "Pb2": {"Vzz_1e21_V_per_m2": -24.8, "asymmetry": 0.25}, "Pb3": {"Vzz_1e21_V_per_m2": 59.5, "asymmetry": 0.48}, "Pb4": {"Vzz_1e21_V_per_m2": -45.1, "asymmetry": 0.32}, "Pb5": {"Vzz_1e21_V_per_m2": -44.0, "asymmetry": 0.71}, "S": {"Vzz_1e21_V_per_m2": -1.11, "asymmetry": 0.49, "isotope": "33S", "quadrupole_coupling_size_MHz": 1.86, "highest_NQR_line_MHz": 0.965}, "O1": {"Vzz_1e21_V_per_m2": 2.42, "asymmetry": 0.53, "Vzz_axis": "towards a neighbouring Pb", "isotope": "17O", "quadrupole_coupling_size_MHz": 1.5, "highest_NQR_line_MHz": 0.429}, "O2": {"Vzz_1e21_V_per_m2": 1.76, "asymmetry": 0.42, "Vzz_axis": "at 15° to its shortest bond (to Pb)", "isotope": "17O", "quadrupole_coupling_size_MHz": 1.09, "highest_NQR_line_MHz": 0.317}, "O3": {"Vzz_1e21_V_per_m2": -5.11, "asymmetry": 0.23, "Vzz_axis": "at 82° to its shortest bond (to Pb)", "isotope": "17O", "quadrupole_coupling_size_MHz": 3.16, "highest_NQR_line_MHz": 0.94}, "O4": {"Vzz_1e21_V_per_m2": 13.0, "asymmetry": 0.12, "Vzz_axis": "towards a neighbouring S", "isotope": "17O", "quadrupole_coupling_size_MHz": 8.07, "highest_NQR_line_MHz": 2.41}, "O5": {"Vzz_1e21_V_per_m2": 13.1, "asymmetry": 0.02, "Vzz_axis": "towards a neighbouring S", "isotope": "17O", "quadrupole_coupling_size_MHz": 8.13, "highest_NQR_line_MHz": 2.44}, "O6": {"Vzz_1e21_V_per_m2": 13.1, "asymmetry": 0.08, "Vzz_axis": "towards a neighbouring S", "isotope": "17O", "quadrupole_coupling_size_MHz": 8.09, "highest_NQR_line_MHz": 2.42}, "O7": {"Vzz_1e21_V_per_m2": 1.97, "asymmetry": 0.86, "Vzz_axis": "at 25° to its shortest bond (to Pb)", "isotope": "17O", "quadrupole_coupling_size_MHz": 1.22, "highest_NQR_line_MHz": 0.33}, "O8": {"Vzz_1e21_V_per_m2": 13.5, "asymmetry": 0.19, "Vzz_axis": "towards a neighbouring S", "isotope": "17O", "quadrupole_coupling_size_MHz": 8.37, "highest_NQR_line_MHz": 2.49}}}, "structure": {"cell": {"a": 7.324, "b": 11.988, "c": 11.62, "beta": 91.23}, "sites": [["Pb", "4e", 0.1039, 0.2382, 0.3824], ["Pb", "4e", 0.1226, 0.5901, 0.8925], ["Pb", "4e", 0.1363, 0.5856, 0.3804], ["Pb", "4e", 0.3764, 0.7484, 0.6184], ["Pb", "4e", 0.3772, 0.0618, 0.6156], ["S", "4e", 0.3579, 0.0988, 0.1527], ["O", "4e", 0.1331, 0.7325, 0.4929], ["O", "4e", 0.1319, 0.0841, 0.4902], ["O", "4e", 0.1422, 0.668, 0.2107], ["O", "4e", 0.2025, 0.1757, 0.1259], ["O", "4e", 0.3244, -0.0104, 0.0993], ["O", "4e", 0.3741, 0.0863, 0.2808], ["O", "4e", 0.3904, 0.5946, 0.005], ["O", "4e", 0.4709, 0.6514, 0.3887]], "relaxed_in": "r²SCAN", "starting_structure": "a measured one from the Crystallography Open Database"}, "ground_state": {"method": "r²SCAN", "program": "dft", "energy_above_hull_meV_per_atom": 0, "magnetic_order": "none"}, "notes_on_the_results": {"notes": ["By Löwdin's projections, O5's p orbital along the axis of Vzz holds 1.45 electrons, and the two across it 1.78 each on average; O6's p orbital along the axis of Vzz holds 1.44 electrons, and the two across it 1.78 each on average; O8's p orbital along the axis of Vzz holds 1.44 electrons, and the two across it 1.78 each on average. These counts move charge from anions to cations, so they compare only between sites with like neighbours, and to about 0.03 electron. In our tests such counts followed large changes of a gradient, but not always those of about 10%.", "We haven't compared a gradient at Pb1, Pb2, Pb3, Pb4 and Pb5 with measurement, so the known error doesn't cover it.", "Where the asymmetry is near 1, Vzz's sign and axis say little.", "The remaining notes are on the crystal's structure and ground state.", "The ground state's band edges weren't searched for again with spin–orbit coupling, so its gap with that may be too wide."]}, "run_times": {"this_property": ["r²SCAN single point with electric field gradients (56 atoms, 40 k-points): 59 s on 16 vCPUs (Intel Xeon).", "r²SCAN single point (56 atoms, 40 k-points): 1.7 min on 16 vCPUs (Intel Xeon).", "Together these used 43 vCPU-minutes."]}}